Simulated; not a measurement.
{"formula": "IrSbS", "space_group": "Pca2_1", "property": "elastic stiffness", "method": {"name": "r²SCAN, from the stresses under strains of about 1% with the atoms relaxed, at 0 K", "program": "dft", "known_error": "In our tests of r²SCAN on semiconductors and insulators without moments, the bulk modulus was typically 6% from the measured one (167 crystals), and the shear modulus 4%, mostly too high (57)."}, "notes": ["The constants are the independent ones, in Voigt's notation, with x along a and y in the plane of a and b.", "The first three moduli are a polycrystal's, as Hill's means of Reuss's and Voigt's bounds, and they give the sound speeds and the Debye temperature. The hydrostatic bulk modulus is a single crystal's, in the limit of zero pressure. The minimum conductivity is Cahill's estimate of what vibrations alone would carry in the same solid fully disordered, at high temperature, and isn't the crystal's.", "An elastically stable crystal can still have unstable vibrations.", "The values leave out spin–orbit coupling.", "The remaining notes are on the crystal's structure and ground state.", "The gap in r²SCAN is typically 20 to 30% too narrow, by our tests."], "values": {"bulk_modulus_GPa": 153, "shear_modulus_GPa": 97.8, "young_modulus_GPa": 242, "poisson_ratio": 0.24, "elastically_stable": true, "elastic_constants_GPa": {"C11": 317, "C12": 70.2, "C13": 69.5, "C22": 329, "C23": 70.1, "C33": 313, "C44": 84.3, "C55": 79.8, "C66": 84.9}, "density_g_per_cm3": 10.3, "hydrostatic_bulk_modulus_GPa": 153, "bulk_modulus_bounds_GPa": [153, 153], "shear_modulus_bounds_GPa": [95.8, 99.7], "universal_anisotropy_index": 0.21, "bulk_over_shear_modulus": 1.57, "young_moduli_along_x_y_z_GPa": [292, 303, 288], "linear_compressibilities_along_x_y_z_per_TPa": [2.2, 2.09, 2.24], "longitudinal_sound_speed_km_per_s": 5.26, "transverse_sound_speed_km_per_s": 3.09, "mean_sound_speed_km_per_s": 3.42, "debye_temperature_K": 384, "minimum_lattice_thermal_conductivity_W_per_m_K": 0.9}, "measured": ["Measured on IrSbS (pyrite type, P213): density 10.45 g/cm³ (298 K, ordered, X-ray density).", "Measured on IrSbS (tolovkite, P213): density 10.5 g/cm³ (calculated from X-ray cell)."], "structure": {"cell": {"a": 6.079, "b": 6.066, "c": 6.079}, "sites": [["Ir", "4a", 0.0093, 0.2347, 0], ["Sb", "4a", 0.1194, 0.6344, 0.1166], ["S", "4a", 0.118, 0.1266, 0.3795]], "relaxed_in": "r²SCAN", "starting_structure": "a calculated one from the Materials Project"}, "ground_state": {"method": "r²SCAN", "program": "dft", "energy_above_hull_meV_per_atom": 0, "magnetic_order": "none"}, "run_times": {"this_property": ["r²SCAN relaxation in a fixed cell for the elastic constants, 6 runs (12 atoms, 96 k-points): from 17 s (4 steps) to 24 s (5 steps) on 16 vCPUs (AMD EPYC), summing to 2.0 min."]}}